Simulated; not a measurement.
{"formula": "FeTe2", "space_group": "Pnnm", "property": "infrared spectrum", "method": {"name": "r²SCAN, from the harmonic vibrations at Γ and the Born charges", "program": "dft", "known_error": "In our tests of r²SCAN on 200 measured infrared and Raman lines of 41 crystals, half of the frequencies were within 1.6% and nine in ten within 7%, soft ones worst, but no intensity was compared with a measurement."}, "notes": ["By symmetry, the optical modes are 2Ag + 2B1g + B2g + B3g, seen in Raman spectra alone; B1u + 3B2u + 3B3u, seen in infrared spectra alone; and 2Au, seen in neither.", "Only a few kinds of bond are examined in naming a mode's motion, so it may also stretch others.", "The lines are at their harmonic, transverse frequencies. Stability away from Γ wasn't calculated. Intensities are areas, averaged over directions and for a mole of the formula as it's written. A relative one has the largest as 100, and is null where symmetry forbids the line. Brackets give the direction of the field that is absorbed. Only the main shares of the kinetic energy are given.", "The values leave out spin–orbit coupling."], "caution": "Some of these results are doubtful; see the notes after them.", "values": {"infrared_active_lines": 7, "strongest_line_cm-1": 268, "its_intensity_km_per_mol": 484, "total_intensity_km_per_mol": 1571, "highest_polar_longitudinal_frequency_cm-1": 307, "lines": [{"frequency_cm-1": 116, "symmetry": "Au", "relative_intensity": null, "raman_active": false, "kinetic_energy": "Te 81%, Fe 19%"}, {"frequency_cm-1": 127, "symmetry": "B2u (∥ b)", "relative_intensity": 4, "raman_active": false, "kinetic_energy": "Te 95%"}, {"frequency_cm-1": 134, "symmetry": "B3g", "relative_intensity": null, "raman_active": true, "kinetic_energy": "Te 100%"}, {"frequency_cm-1": 135, "symmetry": "B2g", "relative_intensity": null, "raman_active": true, "kinetic_energy": "Te 100%"}, {"frequency_cm-1": 147, "symmetry": "Ag", "relative_intensity": null, "raman_active": true, "kinetic_energy": "Te 100%"}, {"frequency_cm-1": 159, "symmetry": "B3u (∥ a)", "relative_intensity": 7, "raman_active": false, "kinetic_energy": "Te 96%"}, {"frequency_cm-1": 163, "symmetry": "Ag", "relative_intensity": null, "raman_active": true, "kinetic_energy": "Te 100%"}, {"frequency_cm-1": 184, "symmetry": "B1g", "relative_intensity": null, "raman_active": true, "kinetic_energy": "Te 100%"}, {"frequency_cm-1": 197, "symmetry": "B1g", "relative_intensity": null, "raman_active": true, "kinetic_energy": "Te 100%"}, {"frequency_cm-1": 232, "symmetry": "B2u (∥ b)", "relative_intensity": 28, "raman_active": false, "kinetic_energy": "Fe 97%", "motion": "stretches Fe–Te"}, {"frequency_cm-1": 233, "symmetry": "B3u (∥ a)", "relative_intensity": 84, "raman_active": false, "kinetic_energy": "Fe 84%, Te 16%", "motion": "stretches Fe–Te"}, {"frequency_cm-1": 239, "symmetry": "Au", "relative_intensity": null, "raman_active": false, "kinetic_energy": "Fe 81%, Te 19%", "motion": "stretches Fe–Te"}, {"frequency_cm-1": 262, "symmetry": "B3u (∥ a)", "relative_intensity": 36, "raman_active": false, "kinetic_energy": "Fe 94%", "motion": "stretches Fe–Te"}, {"frequency_cm-1": 268, "symmetry": "B2u (∥ b)", "relative_intensity": 100, "raman_active": false, "kinetic_energy": "Fe 80%, Te 20%", "motion": "stretches Fe–Te"}, {"frequency_cm-1": 270, "symmetry": "B1u (∥ c)", "relative_intensity": 65, "raman_active": false, "kinetic_energy": "Fe 82%, Te 18%", "motion": "stretches Fe–Te"}]}, "structure": {"cell": {"a": 5.246, "b": 6.246, "c": 3.88}, "sites": [["Fe", "2a", 0, 0, 0], ["Te", "4g", 0.2241, 0.363, 0]], "relaxed_in": "r²SCAN", "starting_structure": "a calculated one from the Materials Project"}, "ground_state": {"method": "r²SCAN", "program": "dft", "energy_above_hull_meV_per_atom": 25, "magnetic_order": "none"}, "notes_on_the_results": {"notes": ["The second strongest line, at 233 cm⁻¹, is 84% as strong as the strongest, so a small error could make them change places.", "The Born charges, as means over directions and each element's atoms, are −4.87 for Fe and 2.44 for Te. A line's dipole needn't follow from the mean Born charges, since their principal values run from −5.84 to −3.86 for Fe and from 1.93 to 2.98 for Te.", "The remaining notes are on the crystal's structure and ground state.", "In r²SCAN, a gap as narrow as this crystal's is often half the real one, or less."]}, "run_times": {"this_property": ["r²SCAN DFPT Γ-point phonons, permittivity and Born charges with their ground state (6 atoms, 200 k-points, further k-points of its own for the field's response): 41 s on 16 vCPUs (AMD EPYC)."]}}